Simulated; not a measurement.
{"formula": "Hf3ZrNb8", "space_group": "R3m", "property": "magnetic ground state among collinear orders", "method": {"name": "r²SCAN", "program": "dft", "known_error": "On metals with no moment on V to Ni or in an f shell in our tests, it told rightly whether a magnet has a net moment or is an antiferromagnet in 4 of 7, gave moments to 7 of 18 that have no magnetic order, and made weak magnets' moments several times too large. Its competing phases and elements may have used any of our builds. Put on one zero, their energies agreed within 0.13 meV per atom in nine of ten, but about one magnetic run in fifty ended in another state."}, "notes": ["The moments are spins alone, and a site's is that within a sphere whose radius is about 0.4 of its atom's shortest bond.", "A label such as Hf1 counts that element's sites, in the structure's order.", "The values with spin–orbit coupling rest on a further run, with no atom moved and the spins started along c. All the others leave it out."], "caution": "Some of these results are doubtful; see the notes after them.", "structure": {"cell": {"a": 5.526, "c": 27.078}, "sites": [["Hf", "3a", 0, 0, 0], ["Hf", "3a", 0, 0, 0.1247], ["Hf", "3a", 0, 0, 0.4994], ["Zr", "3a", 0, 0, 0.6246], ["Nb", "3a", 0, 0, 0.3124], ["Nb", "3a", 0, 0, 0.812], ["Nb", "9b", 0.1665, 0.8335, 0.3959], ["Nb", "9b", 0.1668, 0.8332, 0.895]], "relaxed_in": "r²SCAN", "starting_structure": "a calculated one from the Alexandria database"}, "values": {"magnetic_order": "ferromagnetic", "kind_of_order_is_decided_in_this_method": false, "net_moment_μB_per_formula_unit": 1.36, "magnetisation_T": 0.066, "site_moments_μB": {"Hf1": 0.12, "Hf2": 0.13, "Hf3": 0.12, "Zr": 0.15}, "spin_polarisation_at_fermi_level_percent": -13, "with_spin_orbit": {"net_spin_moment_μB_per_formula_unit": 0.0}, "without_it_on_the_same_k_points": {"net_spin_moment_μB_per_formula_unit": 0.82}, "list_of_orders": [{"order": "parallel spins", "energy_meV_per_magnetic_atom": 0}, {"order": "no moments", "energy_meV_per_magnetic_atom": 4.5}]}, "ground_state": {"method": "r²SCAN", "program": "dft", "energy_above_hull_meV_per_atom": 59}, "notes_on_the_results": {"notes": ["By their coarse meshes of k-points, the list's energies can be several meV off.", "The polarisation is averaged over about 0.1 eV, and is negative since it favours the minority spin.", "The magnetic order is undecided, since the lowest states are too close to rank with confidence. One of them has no moments, and the values are for another. DFT often gives a metal weak moments that the real one lacks, so this one's may not be real.", "This is the lowest state found from nine collinear starts. The list's distances and energies, per Hf or Zr atom, are from rougher runs with fewer k-points, on the structure relaxed from parallel spins. With the full k-points, and relaxed only where that promised a gain, the best other state lies 0.6 meV per Hf or Zr atom higher.", "Its states at the Fermi level have no value with spin–orbit coupling, since the ground state and the further runs with it and without it don't all have the same net moment, which may or may not be the coupling's doing.", "The moments vanish in a run with spin–orbit coupling, so the magnetic order that is given may exist only without it."]}}